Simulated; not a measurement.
{"formula": "Ba4Se2IBr", "space_group": "P2/m", "property": "relaxed structure and formation energy", "method": {"name": "r²SCAN+rVV10", "program": "dft"}, "notes": ["A learned potential took the relaxation's first steps, and DFT finished it. No distortion of lower symmetry was looked for, except any that an order of spins or orbitals brings, so the crystal may be unstable against one.", "The values with spin–orbit coupling rest on a further run, with no atom moved. All the others leave it out.", "The hull is built from a list of measured and predicted phases of these elements, in the same method. Most of those were relaxed by a learned potential and then loosely by DFT, which in a few left the potential's cell as it was.", "The states at the Fermi level are averaged over about 0.1 eV.", "A label such as Ba1 counts that element's sites, in the structure's order.", "The formation energy is relative to bcc Ba, trigonal Se, solid I₂ and solid Br₂.", "Our list of phases has no other structure of this formula, so none was compared."], "structure": {"cell": {"a": 8.118, "b": 4.69, "c": 8.251, "beta": 109.15}, "sites": [["Ba", "2m", 0.2635, 0, 0.7769], ["Ba", "2n", 0.2465, 0.5, 0.2259], ["Se", "1a", 0, 0, 0], ["Se", "1e", 0.5, 0.5, 0], ["I", "1f", 0, 0.5, 0.5], ["Br", "1g", 0.5, 0, 0.5]], "relaxed_in": "r²SCAN+rVV10", "before_relaxation": {"source": "a calculated one from the Alexandria database", "space_group": "P2/m", "cell": {"a": 8.206, "b": 4.742, "c": 8.453, "beta": 108.94}, "sites": [["Ba", "2m", 0.2639, 0, 0.7816], ["Ba", "2n", 0.2442, 0.5, 0.2208], ["Se", "1a", 0, 0, 0], ["Se", "1e", 0.5, 0.5, 0], ["I", "1f", 0, 0.5, 0.5], ["Br", "1g", 0.5, 0, 0.5]]}}, "values": {"formation_energy_eV_per_atom": -2.082, "energy_above_hull_meV_per_atom": 15, "cohesive_energy_eV_per_atom": 4.24, "band_gap_eV": 0.0, "states_at_fermi_level_per_eV_per_atom": 0.46, "unenhanced_sommerfeld_coefficient_mJ_per_K2_per_mol_of_atoms": 1.09, "density_g_per_cm3": 5.11, "volume_Å3_per_atom": 37.09, "magnetic_order": "none", "formation_energy_with_spin_orbit_eV_per_atom": -2.078, "band_gap_with_spin_orbit_eV": 0.0, "states_at_fermi_level_with_spin_orbit_per_eV_per_atom": 0.46, "dimensions_of_bonding": 3, "is_polar": false, "nearest_neighbours_Å": {"Ba–Se": 3.2, "Ba–Br": 3.43, "Ba–I": 3.48}, "neighbours": {"Ba1": "3 Se (2 at 3.20 and 1 at 3.25 Å), 1 Br at 3.43 Å and 2 I at 3.48 Å [BaSe₃BrI₂ octahedron, angles 85 to 94°]", "Ba2": "3 Se (1 at 3.20 and 2 at 3.24 Å), 2 Br at 3.43 Å and 1 I at 3.48 Å [BaSe₃Br₂I octahedron, angles 85 to 93°]", "Se1": "6 Ba (4 at 3.24 and 2 at 3.25 Å)", "Se2": "6 Ba at 3.20 Å", "I": "6 Ba at 3.48 Å", "Br": "6 Ba at 3.43 Å"}, "lowest_mixture_of_other_formulas": [{"formula": "Ba6Se5Br", "space_group": "C2/m", "share_of_atoms": 0.5, "formation_energy_eV_per_atom": -2.335, "structure_is_from": "Alexandria"}, {"formula": "BaIBr", "space_group": "Pnma", "share_of_atoms": 0.25, "formation_energy_eV_per_atom": -2.372, "structure_is_from": "the Materials Project"}, {"formula": "Ba2SeI", "space_group": "R-3m", "share_of_atoms": 0.167, "formation_energy_eV_per_atom": -2.019, "structure_is_from": "Alexandria"}, {"formula": "Ba", "share_of_atoms": 0.083}], "energy_above_that_mixture_meV_per_atom": 15}, "notes_on_the_results": {"notes": ["Through its 3 Se, 2 I and 1 Br, Ba1 shares edges with 12 Ba, and corners with 6 Ba (Ba–Se/Br/I–Ba 180°). Through its 3 Se, 1 I and 2 Br, Ba2 shares edges with 12 Ba, and corners with 6 Ba (Ba–Se/Br/I–Ba 180°).", "No moments survive from a start with parallel spins."], "on_the_method": {"known_error": "On compounds with a large volume per atom in our tests, it missed measured formation enthalpies by 0.06 eV per atom and volumes by 1.7% on average. Its competing phases and elements may have used any of our builds. Put on one zero, their energies agreed within 0.13 meV per atom in nine of ten, but about one magnetic run in fifty ended in another state."}}, "run_times": {"relaxation_and_ground_state": ["The learned potential PET-MAD, first guess at the structure, which DFT may not use (8 atoms): 13 s on 4 vCPUs (Intel Xeon).", "r²SCAN+rVV10 single point, 2 runs (8 atoms): 14 s (120 k-points, light settings) and 18 s (32 k-points, spin-polarised) on 4 vCPUs (Intel Xeon).", "r²SCAN+rVV10 single point (8 atoms, 120 k-points, spin-polarised, light settings): 16 s on 16 vCPUs (Intel Xeon).", "r²SCAN+rVV10 relaxation, 2 runs (8 atoms): 20 s (140 k-points, 6 steps) and 28 s (324 k-points, 4 steps) on 16 vCPUs (Intel Xeon).", "r²SCAN+rVV10 single point with band energies (8 atoms, 144 k-points, bands at 236 k-points): 15 s on 16 vCPUs (Intel Xeon).", "r²SCAN+rVV10 single point with density of states (8 atoms, 54 k-points, 432-point k-mesh for the density of states): 17 s on 16 vCPUs (Intel Xeon).", "r²SCAN+rVV10+SOC single point with density of states (8 atoms, 54 k-points, 432-point k-mesh for the density of states): 37 s on 16 vCPUs (Intel Xeon).", "Together these used 38 vCPU-minutes."]}}